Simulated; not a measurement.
{"formula": "Zr5CoSb3", "space_group": "P6_3/mcm", "property": "phonon-limited electrical resistivity", "method": {"name": "An attempt at harmonic phonons and their coupling to each spin's electrons by linear response in PBEsol, without spin–orbit coupling", "program": "dft", "known_error": "It leaves out magnons and disorder of the spins, and in our tests it gave 0.24 to 0.79 times the measured resistivities of seven magnets that are ordered at 300 K, and Fe's current a polarisation of 21%, against 77% measured in a film (arXiv:2412.20531)."}, "notes": ["It's in PBEsol since we don't run r²SCAN's linear response on magnets.", "The remaining notes are on the crystal's structure and ground state.", "r²SCAN puts the magnetic metals Cr, Fe and Co too low in energy beside many of their compounds, so one that has been made can seem unstable, most of all where that element is among its competing phases.", "r²SCAN can give a metal moments that are too large, or that the real one lacks, and can choose the wrong order."], "values": {"resistivity_300K_microohm_cm": null}, "structure": {"cell": {"a": 8.632, "c": 5.774}, "sites": [["Zr", "4d", "1/3", "2/3", 0], ["Zr", "6g", 0.2537, 0, 0.25], ["Co", "2b", 0, 0, 0], ["Sb", "6g", 0.6097, 0, 0.25]], "relaxed_in": "r²SCAN", "starting_structure": "a calculated one from the Materials Project"}, "ground_state": {"method": "r²SCAN", "program": "dft", "energy_above_hull_meV_per_atom": 17, "magnetic_order": "antiferromagnetic"}, "notes_on_the_results": {"notes": ["No value is given. PBEsol loses its moments, so the response would be of another state than the ground state's. Either state may be the real one."]}, "run_times": {"this_property": ["PBEsol single point, 2 runs (18 atoms): 15 s (324 k-points) and 25 s (36 k-points, spin-polarised) on 4 vCPUs.", "PBEsol single point (18 atoms, 324 k-points, spin-polarised): 29 s on 16 vCPUs (AMD EPYC).", "PBEsol relaxation (18 atoms, 175 k-points, 6 steps): 16 s on 16 vCPUs (AMD EPYC).", "Together these used 15 vCPU-minutes."]}}